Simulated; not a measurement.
{"formula": "Y3Fe6Co2Ni", "space_group": "R-3m", "property": "electric field gradients and quadrupole couplings", "method": {"name": "r²SCAN", "program": "our DFT code", "known_error": "In our tests on 74 crystals, none a known magnet or with a U, 83 quadrupole couplings lay typically 10% from the measured ones, but small ones can be far off, and in four salts with nearly degenerate d orbitals Fe's Mössbauer splittings were mostly 1.6 to 3 times too large."}, "notes": ["The gradients are for atoms at rest. Vzz is the tensor's principal value of largest size. A coupling is the size of eQVzz/h, for the isotope's tabulated quadrupole moment Q (Stone, IAEA, INDC(NDS)-0833, 2021). A site's number counts its element's sites in the structure's order.", "The gradient at Ni is less sure than the known error says. In our repeats of gradients over 0.3 × 10²¹ V/m² that passed our other checks, our DFT code's and VASP's sizes differed by over a quarter at 17 of 48 sites of Ni and 12 of 44 of Ir, against 4% of all others.", "The gradients are those of the magnetic state, whose order, uneven filling of the orbitals or slight distortion can give a site a gradient or an asymmetry that the structure's symmetry forbids. Where it makes a site's atoms differ, the largest is given. An NQR line leaves out the hyperfine field of that order, which would split it.", "The remaining notes are on the crystal's structure and ground state.", "r²SCAN puts the magnetic metals Cr, Fe and Co too low in energy beside many of their compounds, so one that has been made can seem unstable, most of all where that element is among its competing phases.", "r²SCAN can give a metal moments that are too large, or that the real one lacks, and can choose the wrong order."], "caution": "Some of these results are doubtful; see the notes after them.", "structure": {"cell": {"a": 5.132, "c": 24.481}, "sites": [["Y", "3a", 0, 0, 0], ["Y", "6c", 0, 0, 0.1419], ["Fe", "18h", 0.1668, 0.8332, 0.253], ["Co", "6c", 0, 0, 0.3317], ["Ni", "3b", 0, 0, 0.5]], "relaxed_in": "r²SCAN", "starting_structure": "a calculated one from the Open Quantum Materials Database"}, "values": {"sites": {"Y1": {"Vzz_1e21_V_per_m2": 6.27, "asymmetry": 0.0}, "Y2": {"Vzz_1e21_V_per_m2": -2.73, "asymmetry": 0.0}, "Fe": {"Vzz_1e21_V_per_m2": -5.17, "asymmetry": 0.27}, "Co": {"Vzz_1e21_V_per_m2": -8.37, "asymmetry": 0.0, "Vzz_axis": "along c", "isotope": "59Co", "quadrupole_coupling_size_MHz": 85.1, "highest_NQR_line_MHz": 18.2}, "Ni": {"Vzz_1e21_V_per_m2": -2.23, "asymmetry": 0.0, "isotope": "61Ni", "quadrupole_coupling_size_MHz": 8.73, "highest_NQR_line_MHz": 4.36}}}, "ground_state": {"method": "r²SCAN", "program": "our DFT code", "energy_above_hull_meV_per_atom": 83, "magnetic_order": "ferromagnetic"}, "notes_on_the_results": {"notes": ["By Löwdin's projections, Co's d orbitals hold 7.76 electrons, and dxy + dx²−y² − (dxz + dyz)/2 − dz² is −0.09, with z along the axis of Vzz. These counts move charge from anions to cations, so they compare only between sites with like neighbours, and to about 0.03 electron. A positive imbalance makes Vzz more positive, but uneven p orbitals, which aren't counted, often outweigh it.", "At Y1, Y2, Fe and Ni, a coarser mesh of k-points may change the gradient by up to a quarter, or by 0.04 × 10²¹ V/m² where it is small."]}, "run_times": {"this_property": ["Our DFT code, r²SCAN single point with electric field gradients, 2 runs (12 atoms, spin-polarised): 30 s (500 k-points) and 53 s (1,323 k-points) on 16 vCPUs (AMD EPYC).", "Our DFT code, r²SCAN single point (12 atoms, 500 k-points, spin-polarised): 41 s on 16 vCPUs (AMD EPYC).", "Together these used 33 vCPU-minutes."]}}